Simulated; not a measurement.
{"formula": "Zr2Cr4Ge3C3", "space_group": "C2/c", "property": "orbital make-up of the electronic states", "method": {"name": "r²SCAN, with Löwdin's projections of the states", "program": "our DFT code", "known_error": "In our tests on 61 crystals, our DFT code and VASP agreed within 0.05 eV on a centre and 1 point on a share nine times in ten, but another choice of orbitals often changes a share by 10 to 60% of itself, and typically moves a centre by 0.1 eV, or by 0.3 for an early metal's d and 0.7 for a metal's p."}, "notes": ["Our DFT code projects the states on free atoms' orbitals, made orthogonal by Löwdin's method, and our own script averages over energy, so counts and shares are approximate.", "A shell's centre is the mean energy of the middle 80% of its filled states, over all its element's atoms, and its marks are the means around their 10% and 90% points. Its count includes its share of the bonds, so a formally empty shell has one too.", "Energies are from the Fermi level, and states are counted down to −17 eV. A shell may have gaps between its marks, so its centre is a mean and needn't be a level. Weight in a distant band can pull a mark far out, and the centre too.", "Densities of states are of both spins, and are converged to about 5%, except beside narrow peaks and in dips. Those at the Fermi level are averaged over about 0.1 eV, so beside a steep edge they take in its tail.", "The rest of the states lies in shells that aren't named, such as most elements' outer s, or in no orbital, as between the atoms. Most metals' empty p shells aren't projected on, so their neighbours' counts and shares take in part of that weight.", "The remaining notes are on the crystal's structure and ground state.", "r²SCAN puts the magnetic metals Cr, Fe and Co too low in energy beside many of their compounds, so one that has been made can seem unstable, most of all where that element is among its competing phases.", "r²SCAN can give a metal moments that are too large, or that the real one lacks, and can choose the wrong order."], "values": {"filled_shells": {"Zr 4d": {"electrons_per_atom": 3.0, "centre_eV": null, "lower_mark_eV": null, "upper_mark_eV": -0.8}, "Cr 3d": {"electrons_per_atom": 5.0, "centre_eV": -2.77, "lower_mark_eV": -6.4, "upper_mark_eV": -0.7}, "Ge 4s": {"electrons_per_atom": 1.4, "centre_eV": -9.29, "lower_mark_eV": -12.1, "upper_mark_eV": -4.3}, "Ge 4p": {"electrons_per_atom": 2.9, "centre_eV": -4.06, "lower_mark_eV": null, "upper_mark_eV": -1.3}, "C 2p": {"electrons_per_atom": 3.3, "centre_eV": -4.42, "lower_mark_eV": -6.0, "upper_mark_eV": -2.3}}, "states_at_the_fermi_level_per_eV_per_atom": 0.46, "mean_states_per_eV_per_atom_in_ranges_from_the_fermi_level": {"−1.5 to 0 eV": 0.49, "−0.3 to 0 eV": 0.34, "0 to 0.3 eV": 0.56, "0 to 1.5 eV": 0.65}, "shares_at_the_fermi_level_percent": {"Cr 3d": 62, "Zr 4d": 17, "Ge 4p": 12, "C 2p": 4, "Ge 4s": 1, "the rest": 3}, "states_at_the_fermi_level_per_eV_per_atom_of_its_element": {"Zr 4d": 0.48, "Cr 3d": 0.86, "Ge 4s": 0.023, "Ge 4p": 0.22, "C 2p": 0.068}}, "structure": {"cell": {"a": 9.239, "b": 5.328, "c": 12.946, "beta": 103.74}, "sites": [["Zr", "8f", 0.045, 0.0812, 0.8908], ["Cr", "8f", 0.1102, 0.4124, 0.0807], ["Cr", "8f", 0.2252, 0.4188, 0.4193], ["Ge", "4e", 0, 0.4964, 0.25], ["Ge", "8f", 0.2098, 0.1252, 0.25], ["C", "4c", 0.25, 0.25, 0], ["C", "8f", 0.0864, 0.2588, 0.5]], "relaxed_in": "r²SCAN", "starting_structure": "a calculated one from the Open Quantum Materials Database"}, "ground_state": {"method": "r²SCAN", "program": "our DFT code", "energy_above_hull_meV_per_atom": 10, "magnetic_order": "antiferromagnetic"}, "notes_on_the_results": {"notes": ["Part of Zr 4d lies far down, among the s bands, which pull its lower mark down to −9.3 eV, and can pull its centre too, which comes out at −3.61 eV, so neither is given as a value.", "Part of Ge 4p lies far down, among the s bands, which pull its lower mark down to −8.9 eV, so that isn't given as a value.", "Within 1.5 eV of the Fermi level the density of states, per eV and atom and averaged over about 0.1 eV, is highest (0.92) at −1.45 eV. It stays above half of that from −2.12 to −1.12 eV, which reaches beyond those 1.5 eV. Within 1.5 eV of the Fermi level it is lowest (0.30) at −0.35 eV."]}, "run_times": {"this_property": ["Our DFT code, r²SCAN single point with density of states (24 atoms, 192 k-points, 1,350-point k-mesh for the density of states, spin-polarised): 9.4 min on 16 vCPUs (AMD EPYC)."]}}